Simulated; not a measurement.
{"material": "amorphous Si oxynitride with 26% N", "nominal_atomic_percent": {"N": 16.61, "O": 47.28, "Si": 36.1}, "how_its_cells_were_made": "The learned potential PET-MAD-S 1.6 cooled 6 melts of about 98 atoms (starting temperature 3800 to 4400 K) at 85 to 97 K/ps, with its pressure corrected to DFT's, to 45% of their starting temperature, and then to 300 K in a few ps. VASP, in r²SCAN+rVV10 without spin, then relaxed each glass's atoms and volume at 0 K. Springs kept the hot anions from pairing. So fast a quench leaves more disorder than a real glass has, and the composition may really crystallise or unmix.", "cell": "Number 2 of 6. One cell's values scatter about the glass's.", "atoms_in_the_cell": {"N": 16, "O": 46, "Si": 35}, "structure": {"method": "A learned potential's quench, last relaxed in r²SCAN+rVV10 by our DFT code.", "cubic_cell_side_angstrom": 10.876, "positions_angstrom": {"N": [[3.88, 5.71, 5.62], [5.44, 1.63, 4.98], [5.52, 8.17, 10.44], [6.8, 10.47, 0.82], [5.38, 7.24, 7.51], [5.74, 10.2, 6.67], [9.66, 10.39, 0.86], [2.13, 7.29, 7.35], [5.61, 2.16, 1.14], [1.03, 3.38, 10.03], [0.87, 5.41, 1.13], [3.22, 0.65, 5.49], [6.22, 3.11, 9.48], [0.01, 6.81, 3.64], [2.75, 5.52, 3.13], [6.7, 8.47, 5.19]], "O": [[9.95, 8.79, 9.44], [8.16, 8.2, 0.36], [9.25, 5.48, 5.55], [1.13, 8.8, 5.47], [2.76, 9.12, 10.52], [4.66, 7.39, 3.71], [1.07, 5.39, 5.65], [4.03, 10.82, 0.98], [6.72, 1.76, 7.35], [6.59, 5.53, 5.6], [3.45, 3.87, 1.15], [2.2, 8.26, 3.17], [6.49, 8.32, 2.3], [2.51, 4.96, 7.89], [7.76, 0.45, 5.27], [1.62, 1.71, 7.75], [3.69, 1.85, 2.95], [8.28, 10.69, 9.42], [10.57, 1.26, 2.92], [9.6, 4.79, 10.44], [9.15, 5.87, 1.9], [10.76, 9.56, 3.28], [5.49, 0.65, 9.73], [4.97, 4.05, 3.29], [5.08, 10.04, 3.88], [4.11, 1.59, 7.89], [9.62, 3.29, 1.71], [7.34, 4.26, 0.83], [3.38, 6.71, 9.75], [7.51, 8.21, 8.66], [2.23, 0.85, 10.11], [3.08, 3.38, 4.94], [6.59, 5.85, 9.49], [7.92, 4.53, 7.64], [7.79, 3.17, 5.38], [1.4, 3.13, 2.38], [10.53, 3.93, 4.02], [8.65, 9.65, 7.0], [5.31, 4.54, 7.6], [3.7, 7.32, 1.33], [10.7, 7.86, 1.03], [0.75, 6.12, 9.46], [3.8, 8.69, 5.85], [1.41, 10.65, 1.45], [8.09, 1.84, 0.15], [2.44, 10.1, 7.54]], "Si": [[7.93, 4.67, 6.02], [3.31, 7.13, 2.86], [2.38, 5.78, 6.48], [1.61, 2.1, 9.31], [2.56, 10.58, 0.35], [9.68, 8.77, 0.19], [4.47, 2.99, 2.09], [0.77, 8.37, 3.94], [8.25, 0.24, 0.14], [6.69, 8.76, 0.76], [10.81, 10.73, 2.14], [5.79, 8.56, 3.72], [2.17, 6.33, 8.75], [5.29, 5.77, 6.56], [8.91, 4.55, 1.01], [2.11, 4.51, 1.88], [6.82, 2.88, 0.18], [5.62, 1.75, 8.54], [10.66, 6.5, 1.95], [4.87, 0.01, 5.28], [5.34, 8.54, 6.41], [2.87, 0.78, 7.16], [6.21, 7.36, 9.05], [5.43, 0.56, 0.49], [0.36, 4.84, 10.4], [7.38, 9.92, 5.99], [8.64, 9.34, 8.6], [2.33, 8.77, 6.58], [3.81, 2.0, 4.57], [6.94, 1.83, 5.72], [3.77, 4.71, 4.23], [10.63, 5.41, 4.7], [10.74, 2.88, 2.79], [3.83, 7.9, 10.73], [6.59, 4.49, 8.6]]}}, "density": {"method": "The volume that VASP's r²SCAN+rVV10 gave after the learned potential's quench.", "known_error": "It was 4% from the measured density (root mean square) in 45 oxide glasses and dense films.", "g_per_cm3": 2.51}, "thermal_conductivity": {"method": "Calculated by the harmonic theory of Allen and Feldman, in r²SCAN+rVV10 without spin, by our plane-wave PAW DFT code. That relaxed the cell's atoms again at its volume, to 0.003 eV/Å, and found its force constants by perturbation theory, at 500 eV and Γ. They were interpolated to 4×4×4 wavevectors, with the long-ranged forces of the Born charges. A mode's diffusivity sums its couplings to the others by the heat flux, and we gave that sum's delta function a Gaussian's standard deviation of 1.7 meV, which is four spacings of the lower half of the modes. The modes have Bose–Einstein statistics, and the structure is frozen at every temperature. Anharmonicity, the long free paths of sound waves, any electrons' heat and a film's interfaces are left out.", "known_error": "It usually reads low, and it failed its check on films. For about 55 bulk oxide glasses at room temperature, it gave a median 0.8 of the measured value, and 0.65 to 1.1 for eight in ten. About a quarter of those were measured as diffusivities, which we multiplied by our own heat capacities. For 19 oxide and nitride films the median was 0.8 too, but that range was 0.5 to 1.6, and it predicted the changes between one laboratory's films no better than assuming none. In–Zn and In–Ga–Zn oxides read 0.45 to 0.75, and no oxide of Hf or Zr could be checked. Other temperatures are nearly unchecked, and the cold values can be much lower still, as Si₃N₄'s was at 100 K.", "at_300_k_w_per_m_k": 0.91, "along_x_y_and_z_at_300_k_w_per_m_k": [0.736, 1.02, 0.97], "by_temperature_w_per_m_k": {"100 K": 0.388, "150 K": 0.578, "200 K": 0.72, "250 K": 0.827, "300 K": 0.91, "400 K": 1.03, "500 K": 1.1, "600 K": 1.15}}, "dielectric_response": {"method": "Perturbation theory in r²SCAN+rVV10 by our DFT code, on a shifted 2×2×2 mesh, with the ions' part from the harmonic modes at Γ. One soft mode can dominate that part in a cell.", "known_error": "These weren't themselves checked against measurements. In 356 oxide cells both constants were a median 2% above those of a method in VASP, whose static constant erred by about 25% against measured oxides. That one was 1.6 to 1.8 times too high for five of nine films with much La or Zr, and only 0.4 to 0.6 of the four highest measured constants, those of Nb₂O₅, SrTa₂O₆, LaLuO₃ and a bismuth borate.", "electronic_dielectric_constant": 2.57, "static_dielectric_constant": 4.69, "mean_born_charges_e": {"N": -1.99, "O": -1.7, "Si": 3.15}}, "run_times": ["r²SCAN+rVV10 relaxation, perturbation theory with a field and Allen–Feldman sums in our DFT code (97 atoms): 455 s on 16 vCPUs (AMD EPYC)."]}